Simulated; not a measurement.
{"formula": "FePd4PtP", "space_group": "P4/mmm", "property": "Bader charges", "method": {"name": "r²SCAN, with Bader's analysis of the density", "program": "our DFT code", "known_error": "In our tests on over 100 crystals, our DFT code's and VASP's mean charges of an element differed by 0.01 e in the median, and by about 0.3 e at most, in perchlorates, where our DFT code's match a calculation with all the electrons."}, "notes": ["A Bader charge is not an oxidation state: in a salt it's usually smaller, and in an alloy it also counts how the atoms share the space.", "Our own script averages the atoms' charges, and gives any maximum of the density on a bond between two like atoms of a non-metal or metalloid to those atoms.", "Electrons between the atoms, as in an electride, count as an atom's unless the density has a maximum there.", "The values leave out spin–orbit coupling.", "The remaining notes are on the crystal's structure and ground state.", "r²SCAN puts the magnetic metals Cr, Fe and Co too low in energy beside many of their compounds, so one that has been made can seem unstable, most of all where that element is among its competing phases.", "A non-collinear magnetic order, of which none was calculated, may be lower.", "r²SCAN can give a metal moments that are too large, or that the real one lacks, and can choose the wrong order."], "structure": {"cell": {"a": 3.875, "c": 6.862}, "sites": [["Fe", "1a", 0, 0, 0], ["Pd", "4i", 0, 0.5, 0.2913], ["Pt", "1c", 0.5, 0.5, 0], ["P", "1d", 0.5, 0.5, 0.5]], "relaxed_in": "r²SCAN", "starting_structure": "a calculated one from the Open Quantum Materials Database"}, "values": {"mean_charges_e": {"Fe": 0.92, "Pd": -0.1, "Pt": -0.61, "P": 0.07}, "mean_basin_volumes_Å3": {"Fe": 10.6, "Pd": 15.5, "Pt": 18.3, "P": 12.2}}, "ground_state": {"method": "r²SCAN", "program": "our DFT code", "energy_above_hull_meV_per_atom": 2, "magnetic_order": "antiferromagnetic"}, "run_times": {"this_property": ["Our DFT code, r²SCAN single point with Bader charges (14 atoms, 486 k-points, spin-polarised): 27 s on 16 vCPUs (AMD EPYC)."]}}